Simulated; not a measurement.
{"formula": "La2Se3", "space_group": "P2_1/m", "property": "relaxed structure and formation energy", "method": {"name": "r²SCAN+rVV10", "program": "dft"}, "notes": ["A learned potential took the relaxation's first steps, and DFT finished it. No distortion of lower symmetry was looked for, except any that an order of spins or orbitals brings, so the crystal may be unstable against one.", "The hull is built from a list of measured and predicted phases of these elements, in the same method. Most of those were relaxed by a learned potential and then loosely by DFT, which in a few left the potential's cell as it was.", "A label such as La1 counts that element's sites, in the structure's order.", "The formation energy is relative to double hcp La and trigonal Se."], "caution": "Some of these results are doubtful; see the notes after them.", "values": {"formation_energy_eV_per_atom": -2.28, "energy_above_hull_meV_per_atom": 76, "cohesive_energy_eV_per_atom": 5.59, "band_gap_eV": 1.07, "gap_is_direct": true, "least_direct_gap_eV": 1.07, "density_g_per_cm3": 5.65, "volume_Å3_per_atom": 30.23, "magnetic_order": "none", "dimensions_of_bonding": 3, "is_polar": false, "nearest_neighbours_Å": {"La–Se": 2.86}, "neighbours": {"La1": "6 Se at 2.86 to 3.06 Å [LaSe₆ octahedron, angles 80 to 112°]", "La2": "8 Se at 3.00 to 3.27 Å", "Se1": "4 La (1 at 2.86, 2 at 3.00 and 1 at 3.16 Å)", "Se2": "5 La (2 at 3.02, 1 at 3.06 and 2 at 3.27 Å)", "Se3": "5 La (2 at 3.00, 2 at 3.15 and 1 at 3.19 Å)"}, "lowest_mixture_of_other_formulas": [{"formula": "La39Se56", "space_group": "P1", "share_of_atoms": 0.84, "formation_energy_eV_per_atom": -2.324, "structure_is_from": "the Materials Project"}, {"formula": "La10Se19", "space_group": "P4_2/n", "share_of_atoms": 0.16, "formation_energy_eV_per_atom": -2.102, "structure_is_from": "the Materials Project"}], "energy_above_that_mixture_meV_per_atom": 8}, "measured": ["Measured on La2Se3 (I-43d): band gap 2.3 eV.", "Measured on La2Se3 (I-43d): cohesive energy 5.11 eV per atom (heats of formation).", "Measured on La2Se3 (I-43d): density 6.32 g/cm³.", "Measured on La2Se3 (cubic, I-43d): density 6.15 g/cm³.", "Measured on La2Se3 (I-43d): formation enthalpy -933.5 kJ/mol.", "Measured on La2Se3 (cubic, I-43d): formation enthalpy -933 kJ/mol, or -1.934 eV/atom (298 K)."], "structure": {"cell": {"a": 8.346, "b": 4.262, "c": 8.511, "beta": 93.17}, "sites": [["La", "2e", 0.1878, 0.25, 0.1428], ["La", "2e", 0.2642, 0.25, 0.617], ["Se", "2e", 0.4853, 0.25, 0.3277], ["Se", "2e", 0.8214, 0.25, 0.1089], ["Se", "2e", 0.8829, 0.25, 0.6223]], "relaxed_in": "r²SCAN+rVV10", "before_relaxation": {"source": "a calculated one from the Alexandria database", "space_group": "P2_1/m", "cell": {"a": 8.369, "b": 4.285, "c": 8.556, "beta": 93.1}, "sites": [["La", "2e", 0.1865, 0.25, 0.1432], ["La", "2e", 0.2649, 0.25, 0.6165], ["Se", "2e", 0.4852, 0.25, 0.3278], ["Se", "2e", 0.8205, 0.25, 0.108], ["Se", "2e", 0.8826, 0.25, 0.6221]]}}, "notes_on_the_results": {"notes": ["Through its 6 Se, La1 shares a face with 1 La, edges with 7 La, and corners with 6 La (La–Se–La 131 to 166°). Through its 8 Se, La2 shares faces with 3 La, edges with 7 La, and corners with 6 La.", "The crystal lies 76 meV per atom above another structure of this formula, one built by analogy with a form of Pm₂Se₃, in space group Pnma. That structure has a formation energy of −2.356 eV per atom and 28.0 Å³ per atom, and is listed with 20 atoms in its primitive cell. On its own mesh of k-points, that structure's gap is 0.8 eV in r²SCAN+rVV10 (a full calculation, which looks between those k-points, may find it up to 1 eV narrower, or closed).", "No moments survive from a start with parallel spins.", "The band gap is direct, at Γ.", "At its size, the gap in r²SCAN+rVV10 is typically 20 to 40% too narrow, by our tests, and can be under half the real one."], "on_the_method": {"known_error": "On compounds with a large volume per atom in our tests, it missed measured formation enthalpies by 0.06 eV per atom and volumes by 1.7% on average. Its competing phases and elements may have used any of our builds. Put on one zero, their energies agreed within 0.13 meV per atom in nine of ten, but about one magnetic run in fifty ended in another state."}}, "run_times": {"relaxation_and_ground_state": ["The learned potential PET-MAD, first guess at the structure, which DFT may not use (10 atoms): 13 s on 4 vCPUs (Intel Xeon).", "r²SCAN+rVV10 single point (10 atoms, 36 k-points, spin-polarised): 16 s on 4 vCPUs (AMD EPYC).", "r²SCAN+rVV10 single point (10 atoms, 144 k-points): 8 s on 16 vCPUs (Intel Xeon).", "r²SCAN+rVV10 relaxation (10 atoms, 36 k-points, 5 steps): 11 s on 16 vCPUs (AMD EPYC).", "r²SCAN+rVV10 single point with band energies (10 atoms, 36 k-points, bands at 92 k-points): 17 s on 16 vCPUs (Intel Xeon).", "r²SCAN+rVV10 single point with band energies (10 atoms, 36 k-points, bands at 11 k-points): 9 s on 4 vCPUs (AMD EPYC).", "Together these used 12 vCPU-minutes."]}}